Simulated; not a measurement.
{"formula": "UB2", "space_group": "P6/mmm", "property": "an error bar on a formation energy", "method": {"name": "BEEF-vdW's ensemble, starting from the crystal as relaxed in r²SCAN", "program": "VASP 6.6.1", "settings": {"compare": "elements"}, "run_in": "BEEF-vdW", "as_run": ["Energies in BEEF-vdW, by VASP. Each spread is one standard deviation over its ensemble of functionals, with the structures and densities held.", "The crystal was relaxed again in BEEF-vdW, from its ground state's magnetic order, and its volume fell by 0.4% and it lost its moments."], "by_quantity": ["formation energy: BEEF-vdW, with its ensemble's spread"], "in_general": "The crystal, its elements and competing phases are relaxed in BEEF-vdW, which has an ensemble of variants (Wellendorff et al., 2012). All variants are GGAs with the same dispersion, so their spread misses shared errors. Of our 124 nonmagnetic compounds, 65% had a measured enthalpy within one spread. BEEF-vdW's formation enthalpies averaged 0.18 eV per atom too shallow for insulators, 0.12 for carbides, nitrides and borides, and about right for intermetallics. VASP gives the energies, their parts, forces and stresses, and ASE makes the ensemble's members from the parts. Our own scripts step the structures to their minima, take differences between phases, and work out the members' spread and shares."}, "notes": ["Energies in BEEF-vdW, by VASP. Each spread is one standard deviation over its ensemble of functionals, with the structures and densities held.", "It wasn't set against any competing phase.", "All the ensemble's functionals are GGAs, so its spread leaves out what a U or exact exchange would do to d or f electrons with moments. Our 124 test compounds had no moments."], "values": {"formation_energy_in_BEEF-vdW_in_eV_per_atom": -0.614, "spread_of_the_formation_energy_over_BEEF-vdW's_ensemble_in_eV_per_atom": 0.086}, "structure": {"cell": {"a": 3.086, "c": 4.054}, "sites": [["U", "1a", 0, 0, 0], ["B", "2d", "1/3", "2/3", 0.5]], "relaxed_in": "r²SCAN", "starting_structure": "a measured one from the Crystallography Open Database"}, "notes_on_the_results": {"notes": ["The crystal was relaxed again in BEEF-vdW, from its ground state's magnetic order, and its volume fell by 0.4% and it lost its moments.", "Formation energy: −0.614 eV per atom, with a spread of 0.086, from α-U (space group Cmcm) and α-rhombohedral B (space group R-3m)."], "on_the_method": {"uncertainty_of_the_calculation": {"formation energy": "0.09 eV per atom"}}}, "run_times": {"this_calculation": ["VASP, BEEF-vdW single point (3 atoms, 180 k-points, spin-polarised, light settings): 26 s on 16 vCPUs (AMD EPYC).", "The learned potential PET-OMat, finite-difference Hessian to precondition DFT's relaxation, 5 runs (3 atoms): 11 to 14 s each on 4 vCPUs (AMD EPYC), summing to 60 s.", "VASP, BEEF-vdW relaxation, 5 runs (3 atoms): from 1.8 min (3,757 k-points, 3 steps) to 18 min (3,757 k-points, spin-polarised, 10 steps) on 16 vCPUs, summing to 31 min.", "VASP, BEEF-vdW single point with its error ensemble, 3 runs: from 36 s (12 atoms, 6×6×6 k-mesh) to 79 s (2 atoms, 2,880 k-points) on 16 vCPUs (AMD EPYC), summing to 2.6 min.", "Together these used 9.2 vCPU-hours."]}}